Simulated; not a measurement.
{"conductor": "Mo (bcc)", "space_group": "Im-3m (229)", "shape": "a free-standing (110) film", "atoms_in_the_bare_cut's_repeat": "Mo3", "cover_on_the_upper_face": "Cl", "nominal_thickness_nm_at_r²SCAN's_lattice": 0.67, "series": ["The (110) films of Mo (bcc), with Cl on the upper face", "Covers on the 0.67 nm (110) film of Mo (bcc)"], "about": "The ballistic conductance counts the channels that are open along the current, with the atoms at rest. It's the most that this perfect periodic structure could pass, with ideal contacts, and isn't a resistivity: a real line conducts far less once it's longer than a mean free path, and roughness can scatter its surface's states most.", "method": "Plane-wave PAW DFT in VASP, in r²SCAN, PBEsol and RPBE, at 450 eV, with the datasets Cl and Mo_pv, about 13 Å of vacuum and no dipole correction. The structure is r²SCAN's, and in PBEsol and RPBE it's scaled evenly to that method's own bulk volume, without being relaxed again. The self-consistent run, which gives the work function, has a Gaussian smearing of 0.06 eV, and k-points that span 60 Å or more. In its fixed potential we took the bands and their slopes at 1373 k-points in r²SCAN, on a mesh that is 3 times as fine near the Fermi level. Our own script then continued each level linearly across its cell of that mesh, found the chemical potential at 300 K, and averaged the number of open channels over the electrons' energies. The bulk's values are calculated likewise, along the same direction. The nominal thickness is that of a layer that holds the conductor's atoms at the bulk's mean volume for an atom. The adsorption energy is over the bare film and half of a molecule of Cl2, at 0 K and with no zero-point energy, so a negative one binds. 1 fΩ m² is 10⁻¹⁵ Ω m², and one quantum is 77.5 µS.", "structure_found_by": "It's a flat cut through the crystal. It keeps r²SCAN's bulk lattice along its plane, in the shortest repeat. PBEsol relaxed all its atoms, both as cut and from a shaken start with no symmetry. The shaken one ended no lower, to within 4 meV, so r²SCAN then relaxed the other. Longer repeats and other packings weren't searched, so it needn't be the lowest form, and a real film might reconstruct or break up. One Cl atom in each 2 of those repeats was then set on the upper face at 6 places in turn, and the whole film was shaken and relaxed in PBEsol. Those ended up to 0.00 eV apart, and r²SCAN relaxed the lowest, in any symmetry that it nearly had and that cost it no energy. Other coverages, other orders and starts beneath the face weren't tried. The cover has one atom in every 2 repeats of the bare film, or 7.1 per nm². It's perfectly ordered, so it changes the bands but scatters nothing. Its atoms lie 3.2 Å apart, in rows that are 4.5 Å apart and run at 55° to [1-1-1] and 0° to [001]. r²SCAN's relaxation has 0.1 eV of smearing, and k-points that span 40 Å or more. With those it also tried a start with parallel moments and one with mixed signs. No moment of 0.1 μB stayed that lowers the cell by 3 meV, so the final runs start with no spin.", "tests": "Our sums gave free electrons' exact conductance within 1% in one, two and three dimensions, but they can miscount at a node or a small gap, usually upwards, unless the mesh there is very fine. Several metals' bulk conductances are within about 1% of those that a second code, our DFT code, gave by another method, and CoSi's and CuAl2's within 3%. A finer mesh moved most tested bulks' by at most about 1%. In seven films, of Cu, Ru, Mo, NiAl, MoP, CoSi and NbAs, a cutoff of 600 eV, 5 Å more vacuum, denser k-points or a finer mesh for the bands moved r²SCAN's conductance by at most 1.1%, its excess energy by 0.4% and its work function by 0.03 eV (0.7%). ", "lab_check": "The conductance hasn't been checked against measurements. The work functions missed our check, on 24 clean faces of ten elements, in films of 1.5 nm or more, against Derry, Kern and Worth's recommended values (as arXiv:1902.07811 quotes them). On average r²SCAN's were 0.28 eV (5.9%) off, PBEsol's 0.20 eV (4.2%) and RPBE's 0.41 eV (8.7%), mostly too low, where our mark was 5%. Their changes between faces were 38 to 43% off, against a mark of 35%, though about 89% had the right sign.", "results": {"r²SCAN": {"ballistic_conductance_along": {"[1-1-1]": {"in_quanta_of_2e2_over_h_per_nm_of_width": 9.66, "per_area_of_the_cross_section_per_fOhm_m2": 1.12, "the_bulk's_per_fOhm_m2": 1.2, "over_the_bulk's": 0.929, "over_the_bare_film's": 0.718, "quanta_with_the_chemical_potential_shifted_by_eV": {"-0.2": 9.98, "-0.1": 9.59, "+0.1": 9.76, "+0.2": 10.4}, "conductivity_over_the_bulk's_if_all_states_had_one_lifetime": 0.53}, "[001]": {"in_quanta_of_2e2_over_h_per_nm_of_width": 9.09, "per_area_of_the_cross_section_per_fOhm_m2": 1.05, "the_bulk's_per_fOhm_m2": 1.23, "over_the_bulk's": 0.855, "over_the_bare_film's": 0.711, "quanta_with_the_chemical_potential_shifted_by_eV": {"-0.2": 9.36, "-0.1": 9.41, "+0.1": 8.75, "+0.2": 8.97}, "conductivity_over_the_bulk's_if_all_states_had_one_lifetime": 0.539}}, "density_of_states_at_the_chemical_potential_per_eV_and_atom_of_the_conductor": 0.945, "the_bulk's_density_of_states": 0.543, "mean_of_the_two_faces'_work_functions_eV": 4.63, "adsorption_energy_eV_per_atom": -2.87}, "PBEsol": {"lengths_scaled_by": 0.992, "ballistic_conductance_along": {"[1-1-1]": {"in_quanta_of_2e2_over_h_per_nm_of_width": 10.0, "per_area_of_the_cross_section_per_fOhm_m2": 1.17, "the_bulk's_per_fOhm_m2": 1.29, "over_the_bulk's": 0.905, "over_the_bare_film's": 0.709, "quanta_with_the_chemical_potential_shifted_by_eV": {"-0.2": 10.6, "-0.1": 9.91, "+0.1": 10.1, "+0.2": 10.8}, "conductivity_over_the_bulk's_if_all_states_had_one_lifetime": 0.503}, "[001]": {"in_quanta_of_2e2_over_h_per_nm_of_width": 9.39, "per_area_of_the_cross_section_per_fOhm_m2": 1.1, "the_bulk's_per_fOhm_m2": 1.31, "over_the_bulk's": 0.835, "over_the_bare_film's": 0.707, "quanta_with_the_chemical_potential_shifted_by_eV": {"-0.2": 9.79, "-0.1": 9.44, "+0.1": 9.11, "+0.2": 9.32}, "conductivity_over_the_bulk's_if_all_states_had_one_lifetime": 0.516}}, "density_of_states_at_the_chemical_potential_per_eV_and_atom_of_the_conductor": 1.03, "the_bulk's_density_of_states": 0.584, "mean_of_the_two_faces'_work_functions_eV": 4.62, "adsorption_energy_eV_per_atom": -2.8}, "RPBE": {"lengths_scaled_by": 1.0062, "ballistic_conductance_along": {"[1-1-1]": {"in_quanta_of_2e2_over_h_per_nm_of_width": 9.7, "per_area_of_the_cross_section_per_fOhm_m2": 1.12, "the_bulk's_per_fOhm_m2": 1.22, "over_the_bulk's": 0.914, "over_the_bare_film's": 0.713, "quanta_with_the_chemical_potential_shifted_by_eV": {"-0.2": 10.3, "-0.1": 9.65, "+0.1": 9.89, "+0.2": 10.5}, "conductivity_over_the_bulk's_if_all_states_had_one_lifetime": 0.515}, "[001]": {"in_quanta_of_2e2_over_h_per_nm_of_width": 9.07, "per_area_of_the_cross_section_per_fOhm_m2": 1.04, "the_bulk's_per_fOhm_m2": 1.25, "over_the_bulk's": 0.838, "over_the_bare_film's": 0.703, "quanta_with_the_chemical_potential_shifted_by_eV": {"-0.2": 9.66, "-0.1": 9.37, "+0.1": 8.8, "+0.2": 8.96}, "conductivity_over_the_bulk's_if_all_states_had_one_lifetime": 0.525}}, "density_of_states_at_the_chemical_potential_per_eV_and_atom_of_the_conductor": 1.04, "the_bulk's_density_of_states": 0.602, "mean_of_the_two_faces'_work_functions_eV": 4.45, "adsorption_energy_eV_per_atom": -2.32}}, "agreement_on_the_conductance_per_area": {"[1-1-1]": {"range_across_methods_as_percent_of_their_mean": 5, "it_is": "below the bulk's in every method"}, "[001]": {"range_across_methods_as_percent_of_their_mean": 5, "it_is": "below the bulk's in every method"}}, "inside_the_film": {"about": "In r²SCAN. The shares of the conductance along [1-1-1] weigh each state by its projections on the atoms' spheres, which favour d orbitals.", "layers": 3, "spacings_of_the_top_layers_in_the_bulk_and_here_A": [[2.23, 2.196], [2.23, 2.152]], "the_cover": {"atoms_per_nm2": 7.1, "height_over_the_conductor's_highest_atom_A": 1.85, "bonds_within_1.25_times_its_shortest_A": {"Mo": [2.46, 2.6, 2.6]}, "percent_of_the_conductance": 2.1}, "percent_of_the_conductance_by_layer_from_the_top": [["Mo2", 35.8], ["Mo2", 21.0], ["Mo2", 41.0]]}, "structure_in_r²SCAN": {"repeat_A": [[1.821, 2.5753, 0.0], [-3.642, 2.5753, 0.0]], "currents'_directions": {"[1-1-1]": [1.0, 0.0, 0.0], "[001]": [0.577, 0.816, 0.0]}, "atoms_A": [["Mo", 0.029, -0.01, 7.538], ["Mo", 0.96, 1.263, 9.664], ["Mo", 0.156, -0.1, 11.93], ["Mo", -0.87, 2.557, 7.512], ["Mo", 0.06, 3.831, 9.689], ["Mo", -0.912, 2.586, 11.815], ["Cl", 0.305, 1.726, 13.775]]}, "notes_on_the_results": {"doubts": ["Cl atoms this close in their rows probably repel one another, so they bind more weakly than in a sparser cover, and their overlap may be much of the change in conductance."]}, "run_times": ["r²SCAN relaxation of a bulk crystal, in VASP, 2 runs (1 atoms): 13 to 24 s each on 16 vCPUs (AMD EPYC).", "r²SCAN bands of a bulk crystal, in VASP (1 atoms): 185 s on 16 vCPUs (AMD EPYC).", "PBEsol relaxation of a bulk crystal, in VASP, 2 runs (1 atoms): 6 to 12 s each on 16 vCPUs (AMD EPYC).", "PBEsol bands of a bulk crystal, in VASP (1 atoms): 104 s on 16 vCPUs (AMD EPYC).", "RPBE relaxation of a bulk crystal, in VASP, 2 runs (1 atoms): 9 to 10 s each on 16 vCPUs (AMD EPYC).", "RPBE bands of a bulk crystal, in VASP (1 atoms): 79 s on 16 vCPUs (AMD EPYC).", "PBEsol relaxation of a film, in VASP, 9 runs (3 to 7 atoms): 37 to 1,381 s each on 16 vCPUs (AMD EPYC, Intel Xeon).", "r²SCAN relaxation of a film, in VASP, 2 runs (3 to 7 atoms): 117 to 538 s each on 16 vCPUs (AMD EPYC).", "r²SCAN single point of a film, in VASP, 5 runs (3 to 7 atoms): 68 to 485 s each on 16 vCPUs (AMD EPYC, Intel Xeon).", "r²SCAN bands of a film, in VASP, 2 runs (3 to 7 atoms): 1,807 to 6,421 s each on 16 vCPUs (Intel Xeon).", "r²SCAN single point of a bulk crystal, in VASP (1 atoms): 61 s on 16 vCPUs (AMD EPYC).", "PBEsol bands of a film, in VASP, 2 runs (3 to 7 atoms): 1,493 to 1,767 s each on 16 vCPUs (Intel Xeon).", "PBEsol single point of a bulk crystal, in VASP (1 atoms): 27 s on 16 vCPUs (AMD EPYC).", "RPBE bands of a film, in VASP, 2 runs (3 to 7 atoms): 684 to 1,903 s each on 16 vCPUs (AMD EPYC).", "RPBE single point of a bulk crystal, in VASP (1 atoms): 32 s on 16 vCPUs (AMD EPYC).", "r²SCAN relaxation of a molecule, in VASP, 2 runs (2 atoms): 20 to 36 s each on 16 vCPUs (Intel Xeon).", "r²SCAN single point of a molecule, in VASP (2 atoms): 18 s on 16 vCPUs (AMD EPYC).", "PBEsol single point of a film, in VASP (3 atoms): 42 s on 16 vCPUs (AMD EPYC).", "PBEsol relaxation of a molecule, in VASP, 2 runs (2 atoms): 10 to 11 s each on 16 vCPUs (Intel Xeon).", "PBEsol single point of a molecule, in VASP (2 atoms): 6 s on 16 vCPUs (Intel Xeon).", "RPBE single point of a film, in VASP (3 atoms): 54 s on 16 vCPUs (AMD EPYC).", "RPBE relaxation of a molecule, in VASP, 2 runs (2 atoms): 8 to 14 s each on 16 vCPUs (AMD EPYC).", "RPBE single point of a molecule, in VASP (2 atoms): 9 s on 16 vCPUs (AMD EPYC)."]}